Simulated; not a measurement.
{"formula": "Ac3Al2TiO9", "space_group": "C2/m", "property": "band gap", "method": {"name": "HSE06, without phonons or spin–orbit coupling, but for the values that name the coupling", "program": "dft", "known_error": "In our tests on seven magnetic oxides of Ti or V, HSE06's gap was 0.9 to 2.2 eV wider than the measured one."}, "notes": ["Whether the gap is direct is judged in the zone of the magnetic cell, which is twice as large as the crystal's primitive cell and folds its bands.", "HSE06 can hold up moments and open a false gap in a compound that is really a metal, as many with one d electron or a mixed valence are.", "That is with the moments along c, and is only an estimate, since a magnet's band edges may be other states in the two methods.", "The remaining notes are on the crystal's structure and ground state.", "r²SCAN+U can choose the wrong magnetic order, or give one to a crystal that really has none.", "A U can give moments to a compound with one d electron that really has none, as it does the metal SrVO₃, and VO₂, whose ions really pair.", "With a U, an order of the d orbitals can distort a crystal far more than it really does."], "structure": {"cell": {"a": 9.633, "b": 5.485, "c": 6.82, "beta": 90.22}, "sites": [["Al", "4i", 0.3326, 0, 0.1621], ["Ac", "2a", 0, 0, 0], ["Ac", "4i", 0.3343, 0, 0.6701], ["Ti", "2c", 0, 0, 0.5], ["O", "2b", 0, 0.5, 0], ["O", "4e", 0.25, 0.25, 0], ["O", "4i", 0.1735, 0, 0.325], ["O", "8j", 0.0857, 0.2553, 0.6761]], "relaxed_in": "r²SCAN+U (U = 1.4 eV on Ti)", "starting_structure": "a calculated one from the Alexandria database"}, "values": {"band_gap_eV": 2.24, "gap_type": "indirect", "least_direct_gap_eV": 2.34, "band_gap_with_spin_orbit_eV": 2.23, "sizes_of_the_largest_moments_within_atomic_spheres_μB": {"Ti": 0.68}}, "ground_state": {"method": "r²SCAN+U", "program": "dft", "energy_above_hull_meV_per_atom": 7, "band_gap_eV": 1.47, "band_gap_with_spin_orbit_eV": 1.46, "magnetic_order": "antiferromagnetic"}, "notes_on_the_results": {"notes": ["The gap with spin–orbit coupling is HSE06's, less the 0.01 eV that the coupling takes from the gap in r²SCAN+U on this structure.", "The remaining notes are on the crystal's structure and ground state.", "The crystal's structure is within 0.1 Å of space group P-3m1.", "The crystal's relaxation began in space group P-3m1 with 15 atoms in the primitive cell, and didn't keep that symmetry."]}, "run_times": {"this_property": ["HSE06 single point with band energies (30 atoms, 12 k-points, bands at 1 k-point, spin-polarised): 58 s on 32 vCPUs (Intel Xeon)."]}}